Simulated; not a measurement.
{"material": "amorphous SiO₂/largely crystalline HfO₂ with an oxide layer of 75% Ti and 25% Tc", "family": "dipole layers between amorphous silica and largely crystalline hafnia", "design": {"dopant": "Tc", "codopant": "Ti", "share": 75}, "added_cations_1e14_per_cm2": {"Tc": 1.81, "Ti": 5.44}, "method": "Learned potentials made this structure. NEP89 quenched the two films, and PET-MAD relaxed them, and then, with every mass set to 25 u, melted the middle of the stack at 5000 K, held it at 3200 K for 4.5 ps, cooled it to 1400 K in 9 ps and then to 100 K, and relaxed it. r²SCAN at 500 eV (PAW, Γ point, dipole correction) then relaxed it for up to 12 steps, towards 0.12 eV/Å. Atoms tagged 0 stayed where the potentials put them, and those tagged 2 moved as one body. The undoped stacks' and crystalline oxides' values were calculated beforehand in the DFT code, with the same PAW files. A threshold shift is the vacuum step of a blank, which is the same stack with a layer of HfO₂, less this stack's. In trials with Tc alone, no chain of bonds joined the silica to the hafnia in 8 of 11 cells. The shift of such a cell is that of two separate faces with the oxide between them, and not of a bonded gate stack.", "check_against_measurements": "This method missed its check: for six elements, differences between mean shifts were 0.32 V off, where 0.25 was allowed and predicting no change gives 0.44. That supports a large change's direction, and not its size. The other quantities are unchecked. No measured shift was compared for Tc. Measured with Ti alone, in other stacks: about +0.25 V for 1 nm of its oxide (Maeng et al., Applied Physics Letters 96, 082905, 2010).", "limits": "There is no silicon channel, gate metal or fixed charge, and the layer was put at the interface by hand. The potentials have no explicit long-range electrostatics. PET-MAD's energies favour large dipoles more than r²SCAN's do, so it probably exaggerates differences between layers. The slab's free faces can set its gap. The melt's height is fixed by an assumed volume for each oxide, which the added thickness mostly repeats.", "note": "This is one small glass. Its step scatters from glass to glass by 0.6 to 1.2 V, depending on the layer, so only the mean of many is a prediction. A state's shares are as the DFT code divides it among the atoms, and another division would give other shares.", "zero_of_the_shifts": "The blank only adds HfO₂ to HfO₂, which should shift nothing, yet its vacuum step lies 0.26 ± 0.05 V from that of the stack with no layer, for an unknown cause. So the zero of these shifts is unsure by about that much, and those from the blank were mostly more negative than the measured ones.", "threshold_shift_of_all_cells_V": {"mean": -0.349, "standard_error": 0.079, "cells": 114, "mean_from_the_stack_with_no_layer": -0.101}, "r2SCAN": {"vacuum_step_hafnia_less_silica_eV": -1.328, "slab_gap_eV": 0.669, "highest_filled_state_shares": {"O": 0.96, "Si": 0.0, "Hf": 0.04, "Ti": 0.0, "Tc": 0.0}, "lowest_empty_state_shares": {"O": 0.44, "Si": 0.01, "Hf": 0.01, "Ti": 0.03, "Tc": 0.51}, "threshold_shift_V": 0.157, "largest_force_left_eV_per_angstrom": 0.113, "dopants": {"Tc": {"effective_coordination_number": 4.56, "oxygen_bond_angstrom": 1.775, "share_of_its_oxygens_on_Si": 0.1, "share_of_its_oxygens_on_Hf": 0.6}, "Ti": {"effective_coordination_number": 4.08, "oxygen_bond_angstrom": 1.847, "share_of_its_oxygens_on_Si": 0.31, "share_of_its_oxygens_on_Hf": 0.62}}, "Si_O_Si_bridges": 45, "oxygens_on_one_Si": 7, "O_O_bonds": 0}, "structure_from_the_learned_potentials": {"cell_angstrom": [10.5, 10.5, 30.0], "elements": "O O O O O Si Si O O O O O O O Si O O Si O O O Si Si Si Si O O Si O O O Si O Si O O O O O O O Si O O O Si O Si O O Si Si O O Si O Si O O Si Si O O O Si O Si O O Si O Si Hf Hf Hf Hf Hf O O O O Hf O O Hf O Hf Hf Hf O O O O Hf O Hf O O O O O O O O O O O O O O O Hf Hf O Hf O Hf O O O Hf O Hf O O O O Hf O Hf O Hf Hf Hf O O O O O O O O O Hf O O Ti Ti O Ti O O O O O O Ti O O O O Ti O O Ti Tc O O O Tc O", "tags": "111011110011111000011110100010110000011011011000010000010010110001100001212121212122212122111222111222212211211212212212111122111111212212212211111111111111111111111111111", "positions_angstrom": [[7.238, 7.469, 11.551], [3.077, 8.506, 13.646], [2.429, 4.579, 10.065], [6.349, 4.383, 5.912], [6.89, 8.983, 9.387], [3.579, 5.674, 12.683], [0.748, 5.309, 13.136], [4.676, 6.52, 11.784], [3.03, 7.819, 6.265], [0.044, 4.913, 8.643], [2.486, 0.27, 10.021], [8.244, 3.049, 12.283], [0.024, 0.354, 10.005], [6.546, 4.832, 11.588], [2.918, 9.34, 12.273], [4.617, 9.996, 6.433], [5.6, 1.878, 5.919], [1.66, 4.864, 8.699], [2.139, 3.711, 7.667], [2.001, 6.033, 12.413], [7.366, 10.096, 11.685], [6.805, 3.23, 11.583], [2.511, 9.236, 9.529], [7.954, 4.515, 6.177], [6.157, 6.32, 11.086], [3.749, 8.804, 8.613], [10.024, 2.492, 7.598], [2.183, 3.877, 6.046], [6.731, 2.77, 10.01], [4.959, 3.397, 7.992], [1.559, 10.344, 12.383], [9.708, 2.971, 11.643], [3.728, 3.622, 5.616], [8.817, 10.15, 6.313], [9.662, 0.844, 5.581], [1.021, 2.878, 5.451], [1.15, 9.013, 8.611], [3.676, 4.09, 12.249], [6.26, 6.457, 9.451], [2.187, 6.271, 8.104], [0.05, 4.246, 12.161], [3.069, 3.358, 10.925], [5.723, 0.973, 8.391], [9.289, 8.668, 10.185], [2.595, 8.427, 10.95], [6.803, 7.678, 8.463], [1.872, 5.429, 5.637], [10.202, 9.527, 9.095], [5.679, 7.827, 7.294], [4.297, 10.177, 12.086], [5.149, 3.364, 6.364], [10.038, 2.383, 5.97], [9.385, 9.998, 7.814], [8.171, 4.303, 7.792], [5.798, 0.552, 6.809], [4.203, 2.486, 10.197], [9.48, 3.697, 8.54], [8.848, 3.365, 5.43], [1.854, 2.359, 11.18], [4.233, 8.568, 7.099], [7.751, 8.834, 10.77], [9.46, 3.1, 10.04], [7.244, 10.468, 6.429], [8.555, 5.945, 5.66], [9.135, 7.288, 6.379], [1.154, 4.653, 14.556], [5.416, 2.378, 9.153], [8.223, 7.359, 7.738], [0.26, 7.228, 6.557], [1.817, 6.752, 6.592], [8.934, 8.699, 5.578], [1.229, 0.854, 11.012], [1.021, 1.395, 24.133], [5.132, 3.122, 17.511], [3.616, 3.145, 23.049], [2.435, 0.03, 19.312], [8.864, 6.645, 23.025], [0.982, 10.225, 20.656], [2.499, 4.894, 22.753], [3.759, 6.334, 20.737], [7.744, 4.896, 22.741], [10.105, 1.344, 20.495], [4.986, 3.149, 24.522], [7.428, 10.139, 24.558], [6.28, 1.394, 24.145], [6.581, 0.374, 19.664], [3.616, 6.647, 23.046], [10.47, 1.778, 17.018], [8.862, 10.145, 23.024], [2.173, 3.143, 24.57], [8.565, 5.536, 15.155], [9.417, 6.733, 20.799], [6.932, 5.523, 20.151], [6.281, 4.895, 24.142], [10.231, 3.145, 24.5], [1.025, 4.892, 24.135], [1.359, 1.933, 19.695], [1.752, 8.129, 19.358], [0.592, 0.923, 15.251], [5.026, 1.401, 22.563], [5.026, 8.395, 22.562], [7.43, 6.645, 24.556], [2.171, 6.645, 24.562], [8.806, 2.669, 16.195], [7.745, 8.394, 22.738], [10.273, 1.398, 22.544], [6.712, 9.711, 16.978], [3.663, 3.214, 20.946], [10.274, 8.399, 22.545], [3.729, 5.954, 14.292], [1.495, 4.868, 19.637], [6.282, 8.392, 24.14], [10.46, 8.47, 20.367], [7.429, 3.146, 24.558], [1.025, 8.396, 24.133], [6.736, 8.263, 18.856], [3.614, 10.148, 23.045], [4.985, 10.148, 24.517], [6.181, 1.78, 16.622], [2.17, 10.146, 24.566], [7.39, 0.662, 15.609], [1.162, 0.139, 17.688], [5.129, 1.387, 20.378], [9.084, 3.128, 20.886], [10.232, 6.646, 24.5], [4.985, 6.647, 24.522], [6.54, 4.475, 17.016], [5.134, 4.844, 20.438], [10.158, 6.557, 13.34], [2.686, 6.382, 18.982], [9.049, 10.466, 16.673], [8.782, 4.986, 20.082], [8.862, 3.146, 23.025], [8.08, 10.074, 18.609], [2.498, 1.397, 22.75], [10.273, 4.893, 22.547], [9.7, 8.794, 18.541], [2.5, 8.399, 22.752], [5.024, 4.9, 22.562], [3.743, 10.426, 20.841], [10.229, 10.151, 24.499], [7.744, 1.394, 22.747], [8.99, 10.071, 20.757], [0.245, 9.175, 16.576], [5.886, 2.191, 12.425], [3.79, 3.526, 16.085], [2.487, 3.378, 19.447], [2.255, 4.413, 16.055], [6.067, 10.492, 14.283], [5.912, 0.356, 12.581], [2.038, 8.42, 16.115], [4.986, 8.084, 16.003], [4.599, 7.036, 18.282], [5.895, 3.1, 19.558], [2.467, 5.999, 16.913], [10.37, 1.538, 12.127], [10.336, 0.291, 13.755], [3.889, 4.516, 18.721], [10.222, 8.973, 14.517], [9.256, 1.348, 18.69], [8.689, 0.74, 14.026], [3.337, 7.596, 15.194], [9.71, 7.362, 16.406], [9.108, 4.808, 18.157], [8.247, 4.374, 16.623], [9.145, 7.214, 14.722], [7.727, 7.998, 14.373], [1.316, 3.273, 17.232], [3.753, 1.714, 18.757], [5.394, 8.507, 17.745], [4.209, 9.626, 18.255]]}, "structure_after_r2SCAN": {"cell_angstrom": [10.5, 10.5, 30.0], "elements": "O O O O O Si Si O O O O O O O Si O O Si O O O Si Si Si Si O O Si O O O Si O Si O O O O O O O Si O O O Si O Si O O Si Si O O Si O Si O O Si Si O O O Si O Si O O Si O Si Hf Hf Hf Hf Hf O O O O Hf O O Hf O Hf Hf Hf O O O O Hf O Hf O O O O O O O O O O O O O O O Hf Hf O Hf O Hf O O O Hf O Hf O O O O Hf O Hf O Hf Hf Hf O O O O O O O O O Hf O O Ti Ti O Ti O O O O O O Ti O O O O Ti O O Ti Tc O O O Tc O", "tags": "111011110011111000011110100010110000011011011000010000010010110001100001212121212122212122111222111222212211211212212212111122111111212212212211111111111111111111111111111", "positions_angstrom": [[7.264, 7.485, 11.551], [3.061, 8.507, 13.614], [2.465, 4.602, 10.049], [6.349, 4.383, 5.912], [6.891, 8.986, 9.383], [3.594, 5.732, 12.644], [0.776, 5.447, 12.996], [4.708, 6.574, 11.786], [3.03, 7.819, 6.265], [0.044, 4.913, 8.643], [2.504, 0.309, 9.945], [8.267, 3.118, 12.278], [0.034, 0.355, 10.012], [6.545, 4.855, 11.581], [2.931, 9.363, 12.26], [4.617, 9.996, 6.433], [5.6, 1.878, 5.919], [1.66, 4.864, 8.699], [2.139, 3.711, 7.667], [2.044, 6.124, 12.281], [7.383, 10.119, 11.657], [6.823, 3.26, 11.565], [2.511, 9.257, 9.504], [7.954, 4.515, 6.177], [6.177, 6.345, 11.08], [3.749, 8.804, 8.613], [10.024, 2.492, 7.598], [2.183, 3.877, 6.046], [6.761, 2.783, 9.999], [4.959, 3.397, 7.992], [1.606, 10.417, 12.334], [9.719, 3.044, 11.616], [3.728, 3.622, 5.616], [8.817, 10.15, 6.313], [9.662, 0.844, 5.581], [1.021, 2.878, 5.451], [1.15, 9.013, 8.611], [3.683, 4.139, 12.244], [6.266, 6.464, 9.453], [2.187, 6.271, 8.104], [0.054, 4.347, 12.086], [3.11, 3.392, 10.909], [5.723, 0.973, 8.391], [9.299, 8.669, 10.188], [2.587, 8.472, 10.936], [6.803, 7.678, 8.463], [1.872, 5.429, 5.637], [10.202, 9.527, 9.095], [5.679, 7.827, 7.294], [4.306, 10.196, 12.062], [5.149, 3.364, 6.364], [10.038, 2.383, 5.97], [9.385, 9.998, 7.814], [8.171, 4.303, 7.792], [5.798, 0.552, 6.809], [4.249, 2.504, 10.216], [9.48, 3.697, 8.54], [8.848, 3.365, 5.43], [1.895, 2.391, 11.147], [4.233, 8.568, 7.099], [7.761, 8.846, 10.755], [9.454, 3.102, 10.029], [7.244, 10.468, 6.429], [8.555, 5.945, 5.66], [9.135, 7.288, 6.379], [1.134, 4.868, 14.454], [5.438, 2.385, 9.145], [8.223, 7.359, 7.738], [0.26, 7.228, 6.557], [1.817, 6.752, 6.592], [8.934, 8.699, 5.578], [1.275, 0.896, 10.943], [1.235, 1.734, 23.912], [5.278, 3.345, 17.328], [3.83, 3.484, 22.828], [2.648, 0.342, 19.094], [9.078, 6.984, 22.804], [1.185, 10.56, 20.424], [2.713, 5.233, 22.532], [3.916, 6.649, 20.53], [7.958, 5.235, 22.52], [10.308, 1.67, 20.278], [5.2, 3.488, 24.301], [7.643, 10.478, 24.338], [6.495, 1.732, 23.924], [6.769, 0.705, 19.466], [3.831, 6.986, 22.825], [10.644, 2.085, 16.828], [9.076, 10.484, 22.803], [2.387, 3.482, 24.349], [8.638, 5.806, 15.029], [9.62, 7.064, 20.574], [7.141, 5.838, 19.937], [6.495, 5.234, 23.921], [10.445, 3.484, 24.279], [1.239, 5.231, 23.914], [1.529, 2.269, 19.428], [1.927, 8.412, 19.169], [0.694, 1.067, 15.113], [5.24, 1.74, 22.342], [5.24, 8.734, 22.341], [7.644, 6.984, 24.335], [2.386, 6.984, 24.341], [8.979, 2.918, 15.966], [7.959, 8.733, 22.517], [10.487, 1.737, 22.323], [6.852, 9.908, 16.824], [3.844, 3.549, 20.725], [10.488, 8.738, 22.324], [3.678, 5.969, 14.266], [1.668, 5.191, 19.404], [6.496, 8.731, 23.919], [10.668, 8.793, 20.182], [7.643, 3.485, 24.337], [1.239, 8.735, 23.912], [6.948, 8.547, 18.748], [3.828, 10.487, 22.824], [5.199, 10.487, 24.296], [6.382, 2.017, 16.484], [2.384, 10.485, 24.345], [7.479, 0.817, 15.439], [1.318, 0.453, 17.511], [5.33, 1.706, 20.201], [9.292, 3.449, 20.665], [10.446, 6.985, 24.279], [5.199, 6.986, 24.301], [6.672, 4.729, 16.842], [5.334, 5.188, 20.21], [10.183, 6.725, 13.139], [2.866, 6.684, 18.794], [9.168, 10.709, 16.521], [8.99, 5.305, 19.898], [9.076, 3.485, 22.804], [8.263, 10.367, 18.453], [2.712, 1.736, 22.529], [10.487, 5.232, 22.326], [9.891, 9.072, 18.34], [2.714, 8.738, 22.531], [5.238, 5.239, 22.342], [3.93, 10.763, 20.635], [10.443, 10.49, 24.278], [7.959, 1.733, 22.526], [9.191, 10.391, 20.531], [0.402, 9.472, 16.461], [5.913, 2.231, 12.42], [3.951, 3.682, 15.878], [2.674, 3.698, 19.249], [2.494, 4.688, 15.781], [6.098, 10.571, 14.229], [5.924, 0.391, 12.524], [2.216, 8.707, 16.118], [5.092, 8.24, 15.912], [4.876, 7.214, 18.237], [6.071, 3.419, 19.374], [2.755, 6.304, 16.662], [10.419, 1.634, 12.075], [10.435, 0.41, 13.632], [4.06, 4.808, 18.495], [10.41, 9.096, 14.394], [9.433, 1.658, 18.482], [8.762, 0.78, 13.868], [3.402, 7.697, 15.237], [9.978, 7.54, 16.238], [9.271, 5.04, 17.964], [8.373, 4.568, 16.474], [9.337, 7.4, 14.606], [7.949, 8.274, 14.31], [1.485, 3.593, 16.948], [3.953, 2.003, 18.55], [5.593, 8.703, 17.637], [4.382, 9.822, 18.118]]}, "run_times": ["melt and quench of 2 cells with the learned potential PET-MAD, 64 runs (171 atoms): 2,274 to 5,690 s each on 4 vCPUs (AMD EPYC, Intel Xeon).", "r²SCAN relaxation, 128 runs (171 atoms): 137 to 883 s each on 16 vCPUs (AMD EPYC, Intel Xeon).", "HSE06 single point, 3 runs (171 atoms): 1,009 to 1,162 s each on 16 vCPUs (AMD EPYC)."]}